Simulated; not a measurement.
{"series": "Guests making the same hops into vacancies of amorphous Ti₄₂C₁₇N₄₁, in which only the guest changes", "guest": "Mg", "host": "amorphous Ti₄₂C₁₇N₄₁", "what": "One Mg atom on a site of Ti, hopping into a vacancy of that site's element beside it. A real glass needn't diffuse by vacancies, which can close up, above all when it's warm.", "method": "Plane-wave PAW DFT in our DFT code, in neutral cells at the host's own lattice, with a Gaussian smearing of 0.1 eV and no vibrational terms. r²SCAN relaxed the atoms to about 0.025 eV/Å, and ran climbing-image elastic bands to 0.06, at the one k-point (¼, ¼, ¼) and without the program's default test that a top has only one unstable direction. Its energies are single points with a search for lower electronic states, on a shifted 2×2×2 mesh, with a smooth cutoff centred on 510 eV, and are extrapolated to no smearing. PBEsol and RPBE have the same structures, scaled to the host's volume in that functional, with no relaxation or search of their own, so a very low barrier can come out negative. They start from r²SCAN's state, or for a foreign guest from V to Ni afresh, with a moment on it.", "search": "The learned potential PET-MAD-S 1.6 tried 24 random vacancies, each with up to three of its nearest like atoms. 22 stayed open at both ends of a hop with a barrier, and each took its easiest such hop. r²SCAN ran 12 of them for the host's own atom, and these are among those that it confirmed. So they aren't a fair sample of all its sites, and probably favour that atom over a guest. A guest starts from that atom's band. The potential also relaxed three bowed paths for it, and r²SCAN ran the lowest that went another way, if that was about as low. Other neighbours' hops, and the vacancy's way back round the guest, weren't tried.", "definitions": "The substitution energy is that of exchanging a host atom for the guest, with both elements as reservoirs. It and the binding count from any lower state to which the host relaxed once its atom was put back (host_settled_by_eV). A vacancy's formation energy is against its own element too. The binding is positive where the guest makes the vacancy cheaper to form. The barrier is the path's top over its start. The activation over the host's own atom is the guest's barrier, less that atom's on the same hop and less the binding. An element's reference is its crystal, relaxed in each functional: hexagonal close-packed Mg; hexagonal close-packed Ti. A rate is (kT/h) exp(−barrier/kT), with that prefactor assumed, for a guest that is already at the start. It ignores the hop back, and so is no rate of diffusion. Neighbours lie within 0.45 Å of the sum of the two covalent radii. Charges and volumes are Bader's, and are null where the program warned of unstable basins at or beside the guest, and for Be, whose charges proved erratic. Moments are Hirshfeld's, and in a host that is otherwise no magnet a small one on the cell alone may be an artefact. atoms_near lists those within 3.6 Å of the guest, by their x, y and z from it in Å. band is at the one k-point, and gives each image's distance of the guest from its start in Å, and its energy in eV. Of the other bands, an unfinished one was usually stopped as too high, so its top is no saddle, and one to no well ends under 0.05 eV below its top. band's_warnings are the program's own codes. estimated_change_at_a_relaxed_volume_eV comes from the pressures and the bulk modulus, and isn't included in any value.", "lab_check": "This sort of host hasn't been checked. In metallic glasses, changes between guests in the main method's mean activation over the host's own atom missed those in measured activation energies of diffusion by 105% of their size.", "known_errors": "Sites differ, and one guest's barriers in one host scatter by a median 60% of their mean. A missed path leaves a barrier too high. Twice as many bowed paths from another seed moved 48 barriers by a mean of 0.000 eV (0.0% of their mean size). Going from the one k-point to the mesh moved 1309 barriers of voids and vacancies by a mean of 0.05 eV (5% of their mean size), and a 3×3×3 mesh then moved 16 voids' barriers by a mean of 0.02 eV (1% of their mean size). VASP's r²SCAN, on the same structures, differed from 23 barriers by a mean of 0.005 eV (0.5% of their mean size). The test of a top's order left 13 voids' barriers unchanged, 12 of them in metallic glasses. Three more, in trial cells of nitrides, gave no comparison, as the repeat found a lower start. No larger cell was tried.", "the_host": {"cells": "3 periodic cells with no surface, chosen from four or five for a low energy and no strong Bragg peak, though so small a cell can be partly ordered or demixed. Learned potentials quenched them from the melt (NEP89, under 1 GPa, at about 100 K/ps; PET-MAD-S 1.6 at about 800 K/ps), with springs to keep hot anions from pairing. The learned PET-MAD-S 1.6 annealed each briefly and kept whichever of 380 or more local disturbances, swaps of unlike atoms among them, lowered it, and r²SCAN relaxed it to about zero stress. Such a glass can still settle further, and a deposited film can be more porous, less pure or crystalline.", "atoms_in_a_cell": {"C": 20, "N": 50, "Ti": 50}, "in_r²SCAN_without_spin": {"density_g_cm3": 4.28, "one_cell's_rough_bulk_modulus_GPa": 150, "states_at_the_Fermi_level_per_eV_and_atom": 0.25, "mean_Bader_charges_e": {"C": -0.75, "N": -1.59, "Ti": 1.89}}}, "over_the_hops": {"on_Ti_sites": {"substitution_energy_eV": {"count": 4, "mean": {"r²SCAN": 2.03, "PBEsol": 2.32, "RPBE": 1.95}, "r²SCAN's_range": [1.69, 2.25], "r²SCAN's_standard_error": 0.12, "methods'_agreement_beyond_0.05_eV": {"on_each_member's_sign": {"agree": 4, "disagree": 0}, "on_each_pair's_order": {"agree": 5, "disagree": 0, "too_close_to_tell": 1}}}, "binding_to_the_vacancy_eV": {"count": 2, "mean": {"r²SCAN": 0.36, "PBEsol": 0.29, "RPBE": 0.38}, "r²SCAN's_range": [0.24, 0.47], "r²SCAN's_standard_error": 0.12, "methods'_agreement_beyond_0.05_eV": {"on_each_member's_sign": {"agree": 2, "disagree": 0}, "on_each_pair's_order": {"agree": 1, "disagree": 0}}}, "barrier_eV": {"count": 4, "mean": {"r²SCAN": 0.49, "PBEsol": 0.43, "RPBE": 0.43}, "r²SCAN's_range": [0.07, 0.97], "r²SCAN's_standard_error": 0.19, "methods'_agreement_beyond_0.05_eV": {"on_each_member's_sign": {"agree": 4, "disagree": 0}, "on_each_pair's_order": {"agree": 5, "disagree": 0, "too_close_to_tell": 1}}}, "activation_over_the_host's_own_atom_eV": {"count": 2, "mean": {"PBEsol": -1.44, "RPBE": -1.49}, "r²SCAN's_range": [-1.17], "r²SCAN's_standard_error": 0.29, "methods'_agreement_beyond_0.05_eV": {"on_each_member's_sign": {"agree": 2, "disagree": 0}, "on_each_pair's_order": {"agree": 1, "disagree": 0}}}}}, "hops": [{"hop": 1, "cell": 1, "between_sites_of": "Ti", "left_the_site": "With no vacancy beside it, the guest slid 1.2 Å off the site.", "no_binding": "The guest's places with and without the vacancy are 1.0 Å apart, so the difference between two sites might count as binding.", "barrier_eV": {"r²SCAN": 0.97, "PBEsol": 0.95, "RPBE": 0.92}, "end_over_start_eV": {"RPBE": 0.05}, "substitution_energy_eV": {"r²SCAN": 1.69, "PBEsol": 2.09, "RPBE": 1.58}, "barrier_of_the_host's_own_atom_eV": {"r²SCAN": 1.7, "PBEsol": 1.65, "RPBE": 1.57}, "vacancy's_formation_energy_with_no_guest_eV": {"r²SCAN": 4.59, "PBEsol": 5.22, "RPBE": 3.99}, "log10_of_the_hop's_rate_per_s": {"100 °C": {"r²SCAN": -0.2, "PBEsol": 0.1, "RPBE": 0.5, "spread": 0.7}, "400 °C": {"r²SCAN": 5.9, "PBEsol": 6.0, "RPBE": 6.3, "spread": 0.4}}, "in_r²SCAN": {"with_no_vacancy": {"distance_from_the_site_Å": 1.2, "neighbours": {"N": {"count": 5, "shortest_Å": 2.05, "mean_Å": 2.12}, "Ti": {"count": 7, "shortest_Å": 2.72, "mean_Å": 2.96}}, "charge_e": 1.71, "volume_Å³": 4.9, "moment_μB": 0.0}, "at_the_start": {"neighbours": {"C": {"count": 1, "shortest_Å": 2.33, "mean_Å": 2.33}, "N": {"count": 4, "shortest_Å": 2.01, "mean_Å": 2.19}, "Ti": {"count": 6, "shortest_Å": 2.75, "mean_Å": 3.03}}, "charge_e": 1.72, "volume_Å³": 5.2, "moment_μB": 0.0, "atoms_near": "N -0.98 1.08 1.38; N 1.99 0.37 0.27; N -1.81 0.35 -1.17; C 0.41 -1.67 1.58; N 0.81 0.18 -2.36; Ti -0.86 -0.68 -2.52; Ti 2.38 -1.29 0.85; N -0.70 -2.42 -1.35; Ti -2.51 1.40 0.25; Ti 0.08 -3.13 0.26; N 1.05 2.86 -0.85; Ti 2.46 2.07 0.57; Ti -0.43 2.87 1.55; Ti 1.06 2.04 -2.62"}, "at_the_top": {"neighbours": {"C": {"count": 1, "shortest_Å": 2.04, "mean_Å": 2.04}, "N": {"count": 2, "shortest_Å": 1.88, "mean_Å": 1.92}, "Ti": {"count": 7, "shortest_Å": 2.74, "mean_Å": 3.16}}, "charge_e": 1.7, "volume_Å³": 5.6, "moment_μB": 0.0, "atoms_near": "N -1.58 0.93 0.41; N 1.82 0.14 -0.71; C 0.06 -1.96 0.53; N 0.88 2.29 1.14; Ti 2.20 -1.60 -0.35; Ti 2.07 1.94 -0.53; Ti -0.97 2.73 0.58; N -2.29 0.18 -2.22; Ti -2.97 1.19 -0.82; N 0.64 2.62 -1.95; C -0.67 0.34 3.26; Ti -1.74 -2.37 1.63; Ti -2.55 0.92 2.10; N 2.63 -1.35 1.74; Ti -0.34 -3.32 -0.82; N 0.43 -0.11 -3.43"}, "moving_most_across_the_top": "the guest", "at_the_end": {"neighbours": {"C": {"count": 2, "shortest_Å": 2.19, "mean_Å": 2.26}, "N": {"count": 3, "shortest_Å": 2.06, "mean_Å": 2.12}, "Ti": {"count": 7, "shortest_Å": 2.8, "mean_Å": 3.06}}, "charge_e": 1.71, "volume_Å³": 5.0, "moment_μB": 0.0}, "jump_Å": 2.34, "neighbours_left_behind": 5, "other_atoms_that_moved_over_1_Å": [], "band": [[0.0, 0.0], [0.1, 0.03], [0.5, 0.43], [1.2, 0.96], [1.7, 0.6], [2.2, 0.13], [2.3, 0.06]], "moved_with_spin": false, "rise_in_the_cell's_pressure_from_start_to_top_GPa": 0.28, "estimated_change_at_a_relaxed_volume_eV": {"barrier": -0.03}}}, {"hop": 2, "cell": 2, "between_sites_of": "Ti", "barrier_eV": {"r²SCAN": 0.54, "PBEsol": 0.39, "RPBE": 0.35}, "end_over_start_eV": {"r²SCAN": 0.29, "PBEsol": 0.28, "RPBE": 0.09}, "substitution_energy_eV": {"r²SCAN": 2.09, "PBEsol": 2.33, "RPBE": 2.03}, "binding_to_the_vacancy_eV": {"r²SCAN": 0.47, "PBEsol": 0.37, "RPBE": 0.53}, "activation_over_the_host's_own_atom_eV": {"PBEsol": -1.82, "RPBE": -1.86}, "barrier_of_the_host's_own_atom_eV": {"PBEsol": 1.84, "RPBE": 1.67}, "vacancy's_formation_energy_with_no_guest_eV": {"r²SCAN": 3.32, "PBEsol": 3.8, "RPBE": 2.87}, "log10_of_the_hop's_rate_per_s": {"100 °C": {"r²SCAN": 5.6, "PBEsol": 7.6, "RPBE": 8.2, "spread": 2.6}, "400 °C": {"r²SCAN": 9.1, "PBEsol": 10.2, "RPBE": 10.5, "spread": 1.4}}, "in_r²SCAN": {"with_no_vacancy": {"distance_from_the_site_Å": 0.1, "neighbours": {"C": {"count": 1, "shortest_Å": 2.18, "mean_Å": 2.18}, "N": {"count": 4, "shortest_Å": 2.01, "mean_Å": 2.09}, "Ti": {"count": 8, "shortest_Å": 2.77, "mean_Å": 3.07}}, "charge_e": 1.71, "volume_Å³": 4.7, "moment_μB": 0.0}, "at_the_start": {"neighbours": {"C": {"count": 1, "shortest_Å": 2.15, "mean_Å": 2.15}, "N": {"count": 4, "shortest_Å": 2.04, "mean_Å": 2.11}, "Ti": {"count": 6, "shortest_Å": 2.84, "mean_Å": 3.04}}, "charge_e": 1.72, "volume_Å³": 4.9, "moment_μB": 0.0, "atoms_near": "N 1.64 -0.51 1.09; N 1.02 0.64 -1.71; N -0.93 -1.59 -1.03; C -1.61 1.16 -0.84; N -1.41 -0.46 1.64; Ti -0.54 0.53 -2.73; N 0.92 2.76 0.03; Ti -2.10 -1.99 0.60; Ti 0.49 -1.54 2.52; Ti -2.76 0.78 1.18; Ti 2.37 1.84 -0.93; N 1.78 -2.25 -1.38; Ti 2.99 -1.15 -0.23; C -2.13 2.31 -0.85; N -0.58 -3.12 1.15; Ti -0.11 -3.39 -0.90; Ti 2.71 0.63 2.17; Ti -0.70 3.46 0.61"}, "at_the_top": {"neighbours": {"C": {"count": 1, "shortest_Å": 2.28, "mean_Å": 2.28}, "N": {"count": 3, "shortest_Å": 2.08, "mean_Å": 2.13}, "Ti": {"count": 8, "shortest_Å": 2.88, "mean_Å": 3.15}}, "charge_e": 1.73, "volume_Å³": 5.4, "moment_μB": 0.0}, "moving_most_across_the_top": "the guest", "at_the_end": {"neighbours": {"N": {"count": 6, "shortest_Å": 2.09, "mean_Å": 2.27}, "Ti": {"count": 6, "shortest_Å": 2.88, "mean_Å": 3.06}}, "charge_e": 1.73, "volume_Å³": 5.2, "moment_μB": 0.0}, "jump_Å": 2.04, "neighbours_left_behind": 7, "other_atoms_that_moved_over_1_Å": [], "band": [[0.0, 0.0], [0.1, 0.08], [0.1, 0.1], [0.1, 0.06], [0.3, 0.12], [0.5, 0.21], [0.7, 0.34], [1.2, 0.49], [2.0, 0.3], [2.0, 0.26], [2.0, 0.21]], "moved_with_spin": false, "rise_in_the_cell's_pressure_from_start_to_top_GPa": 0.31, "estimated_change_at_a_relaxed_volume_eV": {"barrier": -0.02}}}, {"hop": 3, "cell": 2, "between_sites_of": "Ti", "no_binding": "The guest's places with and without the vacancy are 1.2 Å apart, so the difference between two sites might count as binding.", "doubts": ["At the start, the guest lies over 1 Å from its place in the hop of the host's own atom."], "barrier_eV": {"r²SCAN": 0.07, "PBEsol": 0.09, "RPBE": 0.11}, "end_over_start_eV": {"r²SCAN": -0.66, "PBEsol": -0.55, "RPBE": -0.5}, "substitution_energy_eV": {"r²SCAN": 2.1, "PBEsol": 2.38, "RPBE": 2.05}, "barrier_of_the_host's_own_atom_eV": {"r²SCAN": 0.81, "PBEsol": 0.87, "RPBE": 0.83}, "vacancy's_formation_energy_with_no_guest_eV": {"r²SCAN": 4.2, "PBEsol": 4.57, "RPBE": 3.5}, "log10_of_the_hop's_rate_per_s": {"100 °C": {"r²SCAN": 11.9, "PBEsol": 11.7, "RPBE": 11.4, "spread": 0.5}, "400 °C": {"r²SCAN": 12.6, "PBEsol": 12.5, "RPBE": 12.3, "spread": 0.3}}, "in_r²SCAN": {"with_no_vacancy": {"distance_from_the_site_Å": 0.1, "neighbours": {"C": {"count": 2, "shortest_Å": 2.25, "mean_Å": 2.3}, "N": {"count": 4, "shortest_Å": 2.04, "mean_Å": 2.19}, "Ti": {"count": 9, "shortest_Å": 2.76, "mean_Å": 2.96}}, "charge_e": 1.69, "volume_Å³": 4.7, "moment_μB": 0.0}, "at_the_start": {"neighbours": {"C": {"count": 1, "shortest_Å": 2.16, "mean_Å": 2.16}, "N": {"count": 3, "shortest_Å": 2.05, "mean_Å": 2.12}, "Ti": {"count": 7, "shortest_Å": 2.67, "mean_Å": 3.05}}, "charge_e": 1.67, "volume_Å³": 5.5, "moment_μB": 0.0}, "at_the_top": {"neighbours": {"C": {"count": 1, "shortest_Å": 2.12, "mean_Å": 2.12}, "N": {"count": 4, "shortest_Å": 2.01, "mean_Å": 2.26}, "Ti": {"count": 5, "shortest_Å": 2.74, "mean_Å": 2.97}}, "charge_e": 1.68, "volume_Å³": 5.7, "moment_μB": 0.0, "atoms_near": "N -0.16 1.50 1.32; N -0.20 -1.42 1.56; C 0.54 -1.25 -1.62; N 1.30 -1.86 -0.78; N -2.29 0.95 -0.44; Ti -1.31 0.11 2.41; Ti -0.45 -2.92 0.09; N 2.80 1.08 0.12; Ti 0.47 0.22 -2.98; Ti 1.61 2.28 1.17; Ti -1.72 2.46 0.78; N -2.32 -2.16 0.70; C -2.76 -1.31 1.67; Ti -2.42 0.69 -2.41"}, "moving_most_across_the_top": "the guest", "at_the_end": {"neighbours": {"C": {"count": 2, "shortest_Å": 2.26, "mean_Å": 2.43}, "N": {"count": 4, "shortest_Å": 2.09, "mean_Å": 2.11}, "Ti": {"count": 6, "shortest_Å": 2.71, "mean_Å": 3.08}}, "charge_e": 1.71, "volume_Å³": 5.0, "moment_μB": 0.0}, "jump_Å": 1.6, "neighbours_left_behind": 4, "other_atoms_that_moved_over_1_Å": [], "band": [[0.0, 0.0], [0.3, 0.03], [0.5, 0.07], [0.8, -0.01], [1.0, -0.21], [1.2, -0.46], [1.5, -0.6], [1.6, -0.65]], "moved_with_spin": false, "rise_in_the_cell's_pressure_from_start_to_top_GPa": -0.07, "estimated_change_at_a_relaxed_volume_eV": {"barrier": 0.0}}}, {"hop": 4, "cell": 3, "between_sites_of": "Ti", "barrier_eV": {"r²SCAN": 0.36, "PBEsol": 0.3, "RPBE": 0.35}, "end_over_start_eV": {"r²SCAN": -0.46, "PBEsol": -0.61, "RPBE": -0.41}, "substitution_energy_eV": {"r²SCAN": 2.25, "PBEsol": 2.48, "RPBE": 2.13}, "binding_to_the_vacancy_eV": {"r²SCAN": 0.24, "PBEsol": 0.21, "RPBE": 0.22}, "activation_over_the_host's_own_atom_eV": {"r²SCAN": -1.17, "PBEsol": -1.06, "RPBE": -1.12}, "barrier_of_the_host's_own_atom_eV": {"r²SCAN": 1.29, "PBEsol": 1.15, "RPBE": 1.25}, "vacancy's_formation_energy_with_no_guest_eV": {"r²SCAN": 3.02, "PBEsol": 3.43, "RPBE": 2.49}, "log10_of_the_hop's_rate_per_s": {"100 °C": {"r²SCAN": 8.0, "PBEsol": 8.8, "RPBE": 8.2, "spread": 0.8}, "400 °C": {"r²SCAN": 10.5, "PBEsol": 10.9, "RPBE": 10.5, "spread": 0.4}}, "in_r²SCAN": {"with_no_vacancy": {"distance_from_the_site_Å": 0.2, "neighbours": {"C": {"count": 2, "shortest_Å": 2.08, "mean_Å": 2.16}, "N": {"count": 4, "shortest_Å": 1.96, "mean_Å": 2.16}, "Ti": {"count": 6, "shortest_Å": 2.71, "mean_Å": 2.96}}, "charge_e": 1.7, "volume_Å³": 4.7, "moment_μB": 0.0}, "at_the_start": {"neighbours": {"C": {"count": 3, "shortest_Å": 2.15, "mean_Å": 2.25}, "N": {"count": 3, "shortest_Å": 1.97, "mean_Å": 2.04}, "Ti": {"count": 5, "shortest_Å": 2.73, "mean_Å": 3.0}}, "charge_e": 1.71, "volume_Å³": 4.8, "moment_μB": 0.0}, "at_the_top": {"neighbours": {"C": {"count": 3, "shortest_Å": 2.14, "mean_Å": 2.31}, "N": {"count": 4, "shortest_Å": 1.91, "mean_Å": 2.25}, "Ti": {"count": 7, "shortest_Å": 2.75, "mean_Å": 3.12}}, "charge_e": 1.72, "volume_Å³": 5.1, "moment_μB": 0.0, "cell's_moment_μB": 1.1}, "moving_most_across_the_top": "the guest", "at_the_end": {"neighbours": {"C": {"count": 1, "shortest_Å": 2.42, "mean_Å": 2.42}, "N": {"count": 4, "shortest_Å": 1.94, "mean_Å": 2.09}, "Ti": {"count": 8, "shortest_Å": 2.76, "mean_Å": 3.09}}, "charge_e": 1.71, "volume_Å³": 5.0, "moment_μB": 0.0}, "jump_Å": 2.46, "neighbours_left_behind": 7, "other_atoms_that_moved_over_1_Å": [], "band": [[0.0, 0.0], [0.2, 0.09], [0.5, 0.24], [0.9, 0.35], [1.3, 0.29], [1.5, 0.25], [1.7, 0.21], [2.1, -0.02], [2.3, -0.24], [2.4, -0.37], [2.5, -0.44]], "moved_with_spin": false, "rise_in_the_cell's_pressure_from_start_to_top_GPa": -0.33, "estimated_change_at_a_relaxed_volume_eV": {"barrier": 0.02}}}], "run_times": ["r²SCAN relaxations and elastic bands in our DFT code, for a hop into a vacancy, 4 runs (119 atoms): 29 to 48 s each on one H200.", "searches for lower electronic states, and single points in r²SCAN, PBEsol and RPBE, in our DFT code, 7 runs (119 to 120 atoms): 31 to 98 s each on one H200.", "a search for paths on the learned potential PET-MAD-S 1.6, 4 runs (119 atoms): 409 to 439 s each on 4 vCPUs (AMD EPYC).", "r²SCAN relaxations and elastic bands in our DFT code, for a hop into a vacancy, 4 runs (119 atoms): 254 to 986 s each on 16 vCPUs (AMD EPYC 9755, Intel Xeon).", "searches for lower electronic states, and single points in r²SCAN, PBEsol and RPBE, in our DFT code, 7 runs (119 to 120 atoms): 586 to 4,959 s each on 16 vCPUs (AMD EPYC, AMD EPYC 9755, Intel Xeon, Intel Xeon 6975P-C).", "r²SCAN relaxations in our DFT code, of a guest on the host's site, 4 runs (120 atoms): 130 to 170 s each on 8 vCPUs (AMD EPYC, Intel Xeon).", "searches for lower electronic states, and single points in r²SCAN, PBEsol and RPBE, in our DFT code (119 atoms): 93 s on one H100.", "r²SCAN relaxation of an element's crystal in our DFT code, 2 runs (2 atoms): 7 to 12 s each on 8 vCPUs (AMD EPYC).", "PBEsol relaxation of an element's crystal in our DFT code, 2 runs (2 atoms): 6 to 8 s each on 8 vCPUs (AMD EPYC).", "RPBE relaxation of an element's crystal in our DFT code, 2 runs (2 atoms): 7 to 8 s each on 8 vCPUs (AMD EPYC)."]}